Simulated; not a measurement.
{"formula": "C15H15FN2OS", "space_group": "Cc", "property": "relaxed structure and formation energy", "method": {"name": "r²SCAN+rVV10", "program": "dft", "known_error": "On molecular and organic crystals with hydrogen in our tests, none with a Hubbard U, it put 14 formation energies 0.1 eV per atom below their measured enthalpies, and made volumes 5% too small, on average. Its competing phases and elements may have used any of our builds. Put on one zero, their energies agreed within 0.13 meV per atom in nine of ten, but about one magnetic run in fifty ended in another state."}, "notes": ["The hull is built from a list of measured and predicted phases of these elements, in the same method. Most of those were relaxed by a learned potential and then loosely by DFT, which in a few left the potential's cell as it was.", "The formation energy leaves out zero-point energy, which matters with so much hydrogen, and in our tests those of compounds rich in N–H bonds lay 0.06 to 0.19 eV per atom below their measured enthalpies.", "The cohesive energy is relative to free atoms, and not to free molecules.", "An organic compound can lie far above the hull and still keep, since its bonds change only over high barriers.", "The groups are judged by their atoms' distances, and leave out bonds to metals.", "A label such as C1 counts that element's sites, in the structure's order.", "The formation energy is relative to graphite, H₂ molecules, O₂ molecules, N₂ molecules, orthorhombic S₈ and F₂ molecules.", "Our list of phases has no other structure of this formula, so none was compared.", "In a crystal of molecules, the gap in r²SCAN+rVV10 was typically 35 to 45% narrower than by G₀W₀ in our tests."], "values": {"formation_energy_eV_per_atom": -0.171, "energy_above_hull_meV_per_atom": 192, "cohesive_energy_eV_per_atom": 4.94, "band_gap_eV": 2.58, "gap_is_direct": false, "least_direct_gap_eV": 2.62, "density_g_per_cm3": 1.52, "volume_Å3_per_atom": 9.04, "magnetic_order": "none", "covalent_groups_of_non_metals_per_formula_unit": {"C15H15FN2OS": 1}, "dimensions_of_bonding": 0, "is_polar": true, "nearest_neighbours_Å": {"H–N": 1.01, "C–H": 1.08, "C–O": 1.25, "C–N": 1.34, "C–C": 1.36, "C–F": 1.36, "C–S": 1.73}, "neighbours": {"C1, C2, C12 and C15": "2 H at 1.09 to 1.10 Å (106 to 107° apart) and 2 C at 1.49 to 1.53 Å (C–C–C 111 to 112°)", "C3, C4, C5 and C6": "1 H at 1.08 Å and 2 C at 1.37 to 1.40 Å (C–C–C 119 to 121°)", "C7": "1 F at 1.36 Å and 2 C at 1.37 and 1.40 Å", "C8": "1 N at 1.39 Å and 2 C at 1.40 Å", "C9": "1 O at 1.25 Å, 1 N at 1.37 Å and 1 C at 1.45 Å", "C10 and C13": "3 C at 1.36 to 1.50 Å", "C11": "1 N at 1.34 Å, 1 C at 1.40 Å (N–C–C 129°) and 1 S at 1.73 Å", "C14": "2 C at 1.36 and 1.49 Å (128° apart) and 1 S at 1.74 Å", "H1, H2, H3, H4, H5, H6, H7, H9, H11, H13, H14 and H15": "1 C at 1.08 to 1.10 Å", "H8": "1 N at 1.01 Å, facing 1 S at 3.24 Å (N–H···S 115°, beyond van der Waals contact), with 1 F to the side at 2.19 Å (N–H···F 106°)", "H10 and H12": "1 N at 1.01 to 1.02 Å, facing 1 O at 1.90 to 1.97 Å (N–H···O 127 to 159°)", "O": "1 C at 1.25 Å", "N1": "1 H at 1.01 Å and 2 C at 1.37 and 1.39 Å (C–N–C 129°)", "N2": "2 H at 1.01 and 1.02 Å (121° apart) and 1 C at 1.34 Å", "S": "2 C at 1.73 and 1.74 Å (92° apart)", "F": "1 C at 1.36 Å"}, "lowest_mixture_of_other_formulas": [{"formula": "C", "share_of_atoms": 0.393}, {"formula": "CH4", "space_group": "I-43m", "share_of_atoms": 0.179, "formation_energy_eV_per_atom": -0.258, "structure_is_from": "the Materials Project"}, {"formula": "NH4F", "space_group": "P-43m", "share_of_atoms": 0.171, "formation_energy_eV_per_atom": -0.962, "structure_is_from": "our own calculations"}, {"formula": "(NH4)2S", "space_group": "Fm-3m", "share_of_atoms": 0.118, "formation_energy_eV_per_atom": -0.377, "structure_is_from": "OQMD"}, {"formula": "H2O", "space_group": "R-3", "share_of_atoms": 0.086, "formation_energy_eV_per_atom": -1.067, "structure_is_from": "the Materials Project"}, {"formula": "(NH4)2S5", "space_group": "P2_1/c", "share_of_atoms": 0.054, "formation_energy_eV_per_atom": -0.3, "structure_is_from": "the Materials Project"}], "energy_above_that_mixture_meV_per_atom": 192}, "structure": {"cell": {"a": 10.716, "b": 13.888, "c": 9.341, "beta": 114.49}, "sites": [["C", "4a", 0, 0.0537, 0], ["C", "4a", 0.015, 0.171, 0.2147], ["C", "4a", 0.1402, 0.3088, 0.5883], ["C", "4a", 0.1603, 0.2143, 0.6415], ["C", "4a", 0.1644, 0.3836, 0.6958], ["C", "4a", 0.2064, 0.1929, 0.8009], ["C", "4a", 0.2095, 0.3612, 0.8526], ["C", "4a", 0.2344, 0.267, 0.9112], ["C", "4a", 0.3406, 0.1769, 0.1636], ["C", "4a", 0.3936, 0.1882, 0.3328], ["C", "4a", 0.4219, 0.1053, 0.4267], ["C", "4a", 0.4123, 0.3774, 0.3691], ["C", "4a", 0.4225, 0.2754, 0.427], ["C", "4a", 0.4689, 0.2578, 0.5836], ["C", "4a", 0.4799, 0.4315, 0.6506], ["H", "4a", 0.0435, 0.0177, 0.2405], ["H", "4a", 0.108, 0.0643, 0.0237], ["H", "4a", 0.126, 0.1782, 0.2847], ["H", "4a", 0.1057, 0.3252, 0.4643], ["H", "4a", 0.1413, 0.1555, 0.5589], ["H", "4a", 0.1479, 0.4583, 0.6592], ["H", "4a", 0.2196, 0.1192, 0.8405], ["H", "4a", 0.2786, 0.3169, 0.131], ["H", "4a", 0.3048, 0.4018, 0.3206], ["H", "4a", 0.3758, 0.0007, 0.2659], ["H", "4a", 0.3733, 0.4467, 0.6276], ["H", "4a", 0.401, 0.0387, 0.9552], ["H", "4a", 0.4461, 0.3813, 0.2736], ["H", "4a", 0.466, 0.3138, 0.7947], ["H", "4a", 0.4738, 0.4795, 0.9591], ["O", "4a", 0.3439, 0.0981, 0.1011], ["N", "4a", 0.2822, 0.2564, 0.0733], ["N", "4a", 0.4109, 0.0125, 0.3829], ["S", "4a", 0.4803, 0.1349, 0.624], ["F", "4a", 0.2313, 0.4331, 0.9585]], "relaxed_in": "r²SCAN+rVV10", "before_relaxation": {"source": "a measured one from the Crystallography Open Database", "space_group": "Cc", "cell": {"a": 11.213, "b": 14.231, "c": 9.582, "beta": 116.76}, "sites": [["C", "4a", 0, 0.0608, 0], ["C", "4a", 0.0113, 0.1748, 0.2059], ["C", "4a", 0.1395, 0.3097, 0.5917], ["C", "4a", 0.1617, 0.2175, 0.6422], ["C", "4a", 0.1639, 0.3807, 0.6977], ["C", "4a", 0.206, 0.1953, 0.7987], ["C", "4a", 0.2096, 0.358, 0.8517], ["C", "4a", 0.2342, 0.2665, 0.9078], ["C", "4a", 0.341, 0.1762, 0.1595], ["C", "4a", 0.3927, 0.187, 0.3271], ["C", "4a", 0.4167, 0.107, 0.4185], ["C", "4a", 0.4168, 0.3727, 0.3658], ["C", "4a", 0.4235, 0.2722, 0.4217], ["C", "4a", 0.4672, 0.2554, 0.5752], ["C", "4a", 0.4741, 0.4242, 0.6394], ["H", "4a", 0.0254, 0.0305, 0.2198], ["H", "4a", 0.0941, 0.0708, 0.0304], ["H", "4a", 0.1073, 0.1791, 0.2692], ["H", "4a", 0.1082, 0.3235, 0.4861], ["H", "4a", 0.1467, 0.1696, 0.5702], ["H", "4a", 0.1497, 0.443, 0.6653], ["H", "4a", 0.2167, 0.1328, 0.8304], ["H", "4a", 0.2752, 0.3022, 0.119], ["H", "4a", 0.3245, 0.3934, 0.3172], ["H", "4a", 0.3763, 0.0005, 0.2798], ["H", "4a", 0.3802, 0.4351, 0.609], ["H", "4a", 0.422, 0.0276, 0.9458], ["H", "4a", 0.4491, 0.375, 0.2875], ["H", "4a", 0.4687, 0.3114, 0.772], ["H", "4a", 0.4787, 0.4963, 0.9645], ["O", "4a", 0.3447, 0.1008, 0.0973], ["N", "4a", 0.2829, 0.2542, 0.0692], ["N", "4a", 0.4033, 0.0156, 0.3763], ["S", "4a", 0.4744, 0.1349, 0.6144], ["F", "4a", 0.2327, 0.4274, 0.958]]}}, "measured": ["Measured at 293 K: a = 11.213 Å, b = 14.231 Å, c = 9.582 Å and β = 116.76° (Acta crystallographica. Section E, Crystallographic communications, 2015; COD 2311313). The relaxed volume is 7.3% smaller. In the measured cell, the relaxed fractional coordinates put every atom but H within 0.13 Å of its measured place, and every H within 0.32 Å. A measured place of H is often rough, above all where it was found with X-rays, which hardly see H and put it too near the atom that it is bonded to."], "notes_on_the_results": {"notes": ["DFT reaches this structure both by itself and after a learned potential has taken the relaxation's first steps. No distortion of lower symmetry was looked for, except any that an order of spins or orbitals brings, so the crystal may be unstable against one.", "Its volume ends 7% smaller than in the measured structure from which it began. The calculation leaves out thermal and zero-point expansion.", "The strongest bonds, judged by their lengths, form separate C₁₅H₁₅ON₂SF groups, and the shortest contact between those is H–O at 1.90 Å. Between atoms other than H it is O–N at 2.87 Å.", "The NH₄F in the mixture lies 11 meV per atom below a measured form, which is in space group P6_3mc (COD 2107259).", "No moments survive from a start with parallel spins.", "The band gap is indirect, from the zone-boundary point k = (0, 1, 0) to a point near k = (0.67, 0, −0.42). The least direct gap lies at Γ. Here k is in the reciprocal axes of the conventional cell."]}, "run_times": {"relaxation_and_ground_state": ["The learned potential PET-MAD, first guess at the structure, which DFT may not use (70 atoms): 59 s on 4 vCPUs (AMD EPYC).", "r²SCAN+rVV10 single point, 2 runs (70 atoms, spin-polarised): 43 s (16 k-points) and 46 s (18 k-points) on 16 vCPUs (Intel Xeon).", "r²SCAN+rVV10 relaxation, 5 runs (70 atoms): from 21 s (3×3×3 k-mesh, 2 steps) to 84 s (18 k-points, 15 steps) on 16 vCPUs (Intel Xeon), summing to 4.2 min.", "r²SCAN+rVV10 single point with band energies, 2 runs (70 atoms, 3×3×3 k-mesh): 37 s (bands at 31 k-points) and 84 s (bands at 58 k-points) on 16 vCPUs (Intel Xeon).", "Together these used 2.1 vCPU-hours."]}}